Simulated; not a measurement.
{"formula": "Co2Ge3S3", "space_group": "R-3", "property": "point defect", "of": {"defect": "S vacancy", "site": ["S", "18f", 0.0538, 0.4529, 0.1002]}, "method": {"name": "r²SCAN supercell at one k-point, searched from several starting structures in PBEsol, corrected for its size, and set against HSE06's band edges", "program": "VASP 6.6.1, with our DFT code for the band edges and the permittivity, and pydefect 0.10.1 for the correction", "known_error": "Seven anion vacancies' levels were 0.6 eV from measured ones on average; formation energies were 0.5 eV off for Schottky and Frenkel pairs, nearly all in halides, and a like calculation of neutral oxygen vacancies was 0.8 eV off."}, "caution": "Some of these results are doubtful; see the notes after them.", "structure": {"cell": {"a": 11.304, "c": 13.877}, "sites": [["Co", "6c", 0, 0, 0.2447], ["Co", "18f", 0.0004, 0.4981, 0.7563], ["Ge", "18f", 0.0109, 0.8376, 0.3396], ["Ge", "18f", 0.0602, 0.4557, 0.6057], ["S", "18f", 0.0189, 0.8381, 0.8345], ["S", "18f", 0.0538, 0.4529, 0.1002]], "relaxed_in": "r²SCAN", "starting_structure": "a calculated one from the Materials Project"}, "values": {"host_band_gap_eV": 1.19, "stable_charges": [0, -1, -2], "further_charges_may_be_stable": true, "transition_levels": [{"charges": "0/-1", "above_valence_band_eV": 0.87, "below_conduction_band_eV": 0.32}, {"charges": "-1/-2", "above_valence_band_eV": 1.03, "below_conduction_band_eV": 0.16}], "formation_energy_with_fermi_level_at_valence_band_top_eV": {"+2": 2.59, "+1": 2.48, "0": 2.36, "-1": 3.23, "-2": 4.27}, "formation_energy_with_fermi_level_in_mid_gap_eV": 2.36, "growth_for_these_energies": {"favours_the_defect": "most", "chemical_potentials_from_elements_at_0_K_eV": {"S": -0.97}, "in_equilibrium_with": ["elemental Ge", "solid CoGe (structure by analogy)"]}, "opposite_growth": {"chemical_potentials_from_elements_at_0_K_eV": {"S": -0.5}, "in_equilibrium_with": ["solid GeS₂ from the Materials Project", "solid Co₃S₄ from the Materials Project"], "adds_to_formation_energy_eV": 0.47}, "unpaired_electrons": {"0": 0, "-1": 1, "-2": 2}}, "ground_state": {"method": "r²SCAN", "program": "our DFT code", "energy_above_hull_meV_per_atom": 0, "magnetic_order": "none"}, "notes_on_the_results": {"notes": ["Charges from +2 to −4 were calculated, in a supercell of 64 atoms whose images lie 11.3 Å apart. There, at one mean-value k-point, away from Γ, VASP relaxed 21 defect structures with PBEsol, and then, with r²SCAN, the best at each charge that the defect held. A relaxation stops, often at its first step in the second functional, once it is predicted to gain under 4 meV more in the first or 8 meV in the second, and that gain is counted. One that runs out of steps may have up to 50 meV left. The size correction (after Kumagai and Oba) uses a static permittivity of 22. Of two sites it is on the one that is lowest at a charge of 0, by 0.06 eV in PBEsol. Its other charges were started only there, and on another site its levels may differ.", "Aligned by the mean electrostatic potential, HSE06's valence-band top lies 0.14 eV below r²SCAN's, and its conduction-band bottom 0.33 eV above r²SCAN's, whose gap is 0.72 eV with the supercell's settings. Unless it is said below, a deep level stays put while those edges move, so its depth changes by that edge's shift.", "No positive state was found to be stable in the gap (though the crossing (+1/0) lies only 0.12 eV inside the valence band). At a charge of −1 and −2 the electron has a wide orbital made of the band's own states, so that electron's energy is counted from the conduction-band bottom, and moves with it from r²SCAN to HSE06.", "At a charge of 0, its 2 nearest Co (at first 2.23 to 2.26 Å away) move about 0.05 Å outwards, and its 2 nearest Ge (at first 2.38 to 2.56 Å away) move by up to 0.3 Å outwards and 0.4 Å inwards. At a charge of −1, with one unpaired electron and 48% of the atoms' spin on one Co, its 2 nearest Co (at first 2.23 to 2.26 Å away) move about 0.05 Å outwards, and its 2 nearest Ge (at first 2.38 to 2.56 Å away) move by up to 0.3 Å outwards and 0.4 Å inwards. At a charge of −2, with two unpaired electrons and 61% of the atoms' spin on three Co, its 2 nearest Co (at first 2.23 to 2.26 Å away) move about 0.05 Å outwards, and its 2 nearest Ge (at first 2.38 to 2.56 Å away) move by up to 0.3 Å outwards and 0.4 Å inwards.", "At a charge of +2 it or the atoms near it can rearrange, but the best such structure that was found misses being stable by 0.22 eV where it comes nearest: its 2 nearest Co (at first 2.23 to 2.26 Å away) move about 0.1 Å outwards, and its 2 nearest Ge (at first 2.38 to 2.56 Å away) move about 0.3 Å outwards.", "The following capture's numbers are only for information, and aren't settled, since a carrier has a wide orbital, which so small a cell confines. At a charge of −1 the defect can capture a hole from the valence-band top, which frees 0.87 eV. The atoms then move, by 0.8 amu^½ Å in mass-weighted distance, and give 0.07 eV to phonons, so the emission peaks at 0.80 eV. Of that relaxation, 0.02 eV is the correction for the cell's size, mostly for the ions' polarisation beyond it. The motion and its forces are only those within the cell. They relax too little within the cell for the phonons' energy to be told from noise, but by a classical estimate the band is 0.14 eV wide at half its height at 300 K. As it came, that energy is 31 meV, for a Huang–Rhys factor of 2.2, which is only for information. The two states' parabolas cross 2.4 eV up, which is the classical barrier to capture without light. Any error in HSE06's gap passes into these energies.", "This method has missed carriers that trap themselves on low-spin Co in its oxides, so it may miss one on Co here, and a level near a band edge may in truth be deeper. That near the conduction-band bottom, and at so high a charge, (−1/−2) may not lie in the gap at all, given the error of the correction for the cell's size.", "A separate search, for the crystal's doping limits, found this defect lower, with a formation energy at the valence-band top of 3.96 eV at a charge of −2, though perhaps on another site. So a stable charge or a level may be missing or wrong here.", "With the Fermi level at the valence-band top, the formation energy is 5.72 eV at a charge of −3 and 7.30 eV at −4. By these runs those charges are never stable, and in a larger cell the defect may not keep them.", "The charge −1 is stable by only 0.08 eV, which is within this method's error, so it may not be stable at all. Each charge's spin was chosen at a k-point that splits degenerate levels, and in PBEsol unless another came close there, so a higher one may be the true one. HSE06 may make the gap of a non-magnetic compound of Co far too wide, as it does pyrite's by over 1 eV, so levels may lie nearer one edge or both than is given. The edges' error also passes into the formation energies of charged states, and of those with a shallow or localised carrier.", "The remaining notes are on the crystal's structure and ground state.", "At its size, the gap in r²SCAN is typically 20 to 40% too narrow, by our tests, and can be under half the real one."]}, "run_times": {"this_property": ["Our DFT code, r²SCAN single point (32 atoms, 3×3×3 k-mesh): 19 s on 4 vCPUs (Intel Xeon 6975P-C).", "Our DFT code, HSE06 single point with band energies (32 atoms, 32 k-points, bands at 1 k-point): 2.2 min on 32 vCPUs (AMD EPYC).", "Our DFT code, HSE06 single point (32 atoms, 32 k-points): 4.6 min on 16 vCPUs (AMD EPYC).", "Our DFT code, r²SCAN single point with band energies (32 atoms, 54 k-points, bands at 4 k-points): 10 s on 16 vCPUs (AMD EPYC).", "Our DFT code, r²SCAN DFPT Γ-point phonons, permittivity and Born charges with their ground state (32 atoms, 54 k-points, further k-points of its own for the field's response): 10 s on one H100 GPU.", "pydefect, finite-size charge corrections, 24 runs: 2 to 3 s each on 4 vCPUs (AMD EPYC), summing to 55 s.", "Its runs, timed or not, include those on the perfect crystal, and any on an element, but not those behind its hull of competing phases."]}}